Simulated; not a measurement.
{"material": "amorphous Nb₀.₈Si₀.₂O₂.₄ on Si", "family": "amorphous insulators on silicon, germanium and other cubic channels", "design": {"channel": "Si", "host": "Nb", "guest": "Si", "share": 0.2, "nitrogen": 0}, "what": "one cell of amorphous Nb₀.₈Si₀.₂O₂.₄", "formula": "Nb24O72Si6", "method": "Quenched from the melt with the learned potential PET-MAD, which also gave the vibrations, and relaxed with its cell in r²SCAN (our DFT code). The gap with vibrations is from one snapshot, so its difference from the gap at rest is noisy. A gap is at Γ. It passes over one filled level for every 20 anions, and up to as many empty ones that are spread over fewer than ten atoms. Our DFT code is version 0.2.0, and VASP is version 6.6.1, in our patched build r10. PET-MAD gives forces in two ways, as the gradient of its energy and by a quicker direct prediction, which needn't agree with it. This cell was quenched with the gradient, and the glasses in the method's own check against measurements with the direct forces. The optical permittivity is from r²SCAN in VASP.", "check_against_measurements": {"summary": "This method failed its check, against internal photoemission from one group on 12 channels and photoemission from seven groups on silicon. Between channels, a change in the insulator's conduction edge over the channel's valence edge was 0.68 eV off (root mean square), where 0.5 was allowed and predicting no change gives 0.70. A change of insulator was 0.69 eV off for electrons, against 0.64, and 0.87 for holes, against 0.92. Without silica, both were about twice as far off as predicting no change. Against internal photoemission, the conduction edges of insulators other than silica lay 0.5 eV too low on silicon, on average, and 0.5 eV too high on germanium. Barriers for holes were 0.7 eV too high on average, and Al₂O₃'s and HfO₂'s on silicon 0.9 to 2.3 eV too high. Nine of the alloy channels weren't compared, SiGe among them. The channel's gap, which the barrier for electrons subtracts, is unchecked, as are the density, the permittivity and the bonds.", "properties": {}}, "caveats": ["By our own rule, a cell is partly crystallised if its cations' strongest Bragg peak is over half a perfect crystal's. Glassy ones have 0.15 to 0.4 of it, and some lie between.", "The hybrid's gaps of these glasses can miss those of real films by about 2 eV either way. Silica's is 9.9 eV against a measured 8.9 (Afanas'ev and Stesmans, 2000)."], "quench_ps": 13.8, "partly_crystallised": false, "density_g_cm3": 3.521, "optical_permittivity_zz": 3.767, "gap_ev": {"r2scan": 3.462, "hse06": 4.495, "dielectric_dependent_pbe0": 5.4, "dielectric_dependent_pbe0_with_vibrations": 4.909}, "cations": {"Nb": {"anions_around": 5.333, "median_bond_angstrom": 1.938}, "Si": {"anions_around": 4.0, "median_bond_angstrom": 1.624}}, "largest_force_left_ev_angstrom": 0.037, "structure_from_learned_potential": {"lattice_angstrom": [[11.929, 0.0, 0.0], [0.0, 11.929, 0.0], [0.0, 0.0, 11.929]], "sites_fractional": [["Nb", 0.4249, 0.8084, 0.4802], ["Nb", 0.7809, 0.9375, 0.0733], ["O", 0.0094, 0.742, 0.0622], ["O", 0.9338, 0.8329, 0.3049], ["Si", 0.7701, 0.6424, 0.5076], ["O", 0.4155, 0.352, 0.9398], ["O", 0.8576, 0.2709, 0.3036], ["Nb", 0.073, 0.8638, 0.1555], ["O", 0.4183, 0.5707, 0.9749], ["O", 0.6096, 0.2257, 0.8714], ["Nb", 0.5834, 0.3411, 0.2095], ["O", 0.3869, 0.5469, 0.2017], ["O", 0.5517, 0.4484, 0.325], ["O", 0.5404, 0.8847, 0.812], ["Si", 0.1907, 0.7077, 0.3612], ["Nb", 0.9251, 0.3311, 0.7678], ["O", 0.2019, 0.992, 0.6747], ["O", 0.1603, 0.7531, 0.2378], ["O", 0.4505, 0.9084, 0.3821], ["O", 0.69, 0.295, 0.0874], ["Nb", 0.673, 0.4056, 0.5848], ["O", 0.7965, 0.0931, 0.0159], ["O", 0.8945, 0.0528, 0.3484], ["O", 0.0549, 0.8204, 0.64], ["O", 0.7418, 0.9067, 0.2195], ["O", 0.2631, 0.7895, 0.4373], ["O", 0.3513, 0.3946, 0.4258], ["O", 0.2637, 0.4224, 0.6491], ["Nb", 0.0847, 0.4147, 0.9858], ["O", 0.9715, 0.033, 0.687], ["Si", 0.033, 0.064, 0.3479], ["Nb", 0.5072, 0.3289, 0.8174], ["O", 0.8147, 0.9133, 0.7631], ["Nb", 0.757, 0.161, 0.3945], ["Si", 0.5399, 0.9422, 0.6892], ["O", 0.232, 0.8394, 0.8555], ["O", 0.1837, 0.4743, 0.8639], ["O", 0.0935, 0.4846, 0.5517], ["O", 0.9379, 0.7238, 0.8196], ["Si", 0.2861, 0.9103, 0.9601], ["Nb", 0.9952, 0.3221, 0.2605], ["O", 0.9416, 0.944, 0.1036], ["O", 0.0992, 0.3826, 0.3821], ["O", 0.991, 0.4722, 0.7419], ["Nb", 0.1492, 0.5088, 0.7178], ["O", 0.4103, 0.868, 0.9914], ["O", 0.4262, 0.0183, 0.6833], ["O", 0.6944, 0.3016, 0.4774], ["O", 0.6664, 0.5581, 0.534], ["O", 0.1843, 0.6568, 0.7091], ["Nb", 0.2162, 0.3695, 0.5024], ["O", 0.1835, 0.1819, 0.7441], ["Nb", 0.9051, 0.6803, 0.9609], ["Nb", 0.2043, 0.8215, 0.701], ["O", 0.7636, 0.5883, 0.9697], ["O", 0.3023, 0.0382, 0.9084], ["Nb", 0.607, 0.5718, 0.9696], ["O", 0.0407, 0.305, 0.8807], ["O", 0.8332, 0.3448, 0.9105], ["Nb", 0.3791, 0.4571, 0.0629], ["O", 0.6453, 0.0301, 0.6787], ["O", 0.337, 0.8118, 0.6335], ["O", 0.0676, 0.1853, 0.2972], ["O", 0.7479, 0.7408, 0.4177], ["O", 0.8163, 0.6948, 0.6243], ["O", 0.2, 0.2245, 0.5303], ["O", 0.6961, 0.024, 0.3984], ["Nb", 0.8124, 0.8859, 0.3693], ["O", 0.4429, 0.3176, 0.1606], ["Nb", 0.8988, 0.8227, 0.6693], ["O", 0.8066, 0.8025, 0.9993], ["O", 0.8502, 0.9025, 0.5395], ["O", 0.997, 0.2499, 0.655], ["O", 0.5426, 0.8519, 0.5888], ["O", 0.9898, 0.5331, 0.9853], ["O", 0.0965, 0.975, 0.2698], ["O", 0.4613, 0.6572, 0.423], ["O", 0.0182, 0.3245, 0.1072], ["O", 0.2466, 0.5819, 0.3683], ["O", 0.5775, 0.7269, 0.9602], ["Nb", 0.4085, 0.5284, 0.3514], ["Nb", 0.8012, 0.0616, 0.6827], ["Nb", 0.7447, 0.229, 0.9597], ["O", 0.817, 0.1738, 0.7885], ["O", 0.2228, 0.432, 0.0718], ["O", 0.5414, 0.3709, 0.659], ["O", 0.6357, 0.219, 0.2921], ["O", 0.6258, 0.9367, 0.0112], ["O", 0.8689, 0.5522, 0.4709], ["O", 0.8124, 0.1426, 0.5485], ["Nb", 0.014, 0.5346, 0.416], ["Nb", 0.3129, 0.0982, 0.7635], ["O", 0.4009, 0.2287, 0.7553], ["O", 0.065, 0.6803, 0.4161], ["Nb", 0.0892, 0.1122, 0.6264], ["O", 0.7884, 0.3859, 0.6834], ["Si", 0.5394, 0.857, 0.9448], ["O", 0.5773, 0.4837, 0.0961], ["O", 0.5851, 0.4748, 0.8481], ["O", 0.9676, 0.4874, 0.2732], ["O", 0.0695, 0.0568, 0.4785], ["O", 0.1941, 0.908, 0.059]]}, "structure_after_r2scan": {"lattice_angstrom": [[11.758, -0.029, 0.021], [-0.029, 11.806, 0.219], [0.021, 0.219, 12.066]], "sites_fractional": [["Nb", 0.4285, 0.8132, 0.4798], ["Nb", 0.7792, 0.941, 0.0718], ["O", 0.0075, 0.7405, 0.0647], ["O", 0.9336, 0.8256, 0.2942], ["Si", 0.7731, 0.6352, 0.5095], ["O", 0.4198, 0.3589, 0.9546], ["O", 0.859, 0.2747, 0.3122], ["Nb", 0.07, 0.8606, 0.1606], ["O", 0.4175, 0.5798, 0.9733], ["O", 0.6061, 0.225, 0.8785], ["Nb", 0.5842, 0.3463, 0.2123], ["O", 0.3872, 0.5579, 0.2037], ["O", 0.5623, 0.4575, 0.3225], ["O", 0.5261, 0.8992, 0.8104], ["Si", 0.1938, 0.7059, 0.3649], ["Nb", 0.9248, 0.3237, 0.7705], ["O", 0.1939, 0.99, 0.682], ["O", 0.1623, 0.7479, 0.2406], ["O", 0.458, 0.9141, 0.3805], ["O", 0.687, 0.3012, 0.0882], ["Nb", 0.6687, 0.3965, 0.5855], ["O", 0.8012, 0.1008, 0.0266], ["O", 0.8944, 0.05, 0.3427], ["O", 0.0612, 0.8136, 0.6348], ["O", 0.7364, 0.9037, 0.2153], ["O", 0.2681, 0.791, 0.4337], ["O", 0.3634, 0.3931, 0.4238], ["O", 0.2759, 0.4181, 0.6417], ["Nb", 0.0855, 0.4125, 0.9822], ["O", 0.9642, 0.0128, 0.6828], ["Si", 0.0346, 0.0633, 0.3449], ["Nb", 0.5037, 0.3339, 0.8281], ["O", 0.7939, 0.9069, 0.7427], ["Nb", 0.755, 0.1558, 0.3971], ["Si", 0.5317, 0.9568, 0.6866], ["O", 0.2322, 0.8328, 0.8599], ["O", 0.1932, 0.448, 0.8565], ["O", 0.0996, 0.4765, 0.5518], ["O", 0.9419, 0.7384, 0.8181], ["Si", 0.2824, 0.9063, 0.9612], ["Nb", 0.9965, 0.3255, 0.2609], ["O", 0.9414, 0.9437, 0.1042], ["O", 0.1006, 0.3794, 0.3834], ["O", 0.9979, 0.4626, 0.7378], ["Nb", 0.1592, 0.4979, 0.7142], ["O", 0.409, 0.8673, 0.9959], ["O", 0.4169, 0.0338, 0.6722], ["O", 0.6842, 0.2895, 0.4825], ["O", 0.6648, 0.5532, 0.5378], ["O", 0.1932, 0.6483, 0.7165], ["Nb", 0.2245, 0.3668, 0.4984], ["O", 0.1758, 0.1838, 0.7378], ["Nb", 0.9071, 0.6878, 0.9577], ["Nb", 0.2046, 0.8152, 0.7062], ["O", 0.7669, 0.5925, 0.9707], ["O", 0.2952, 0.036, 0.907], ["Nb", 0.6079, 0.5781, 0.9668], ["O", 0.0343, 0.2952, 0.886], ["O", 0.8259, 0.3522, 0.9047], ["Nb", 0.3787, 0.4677, 0.0687], ["O", 0.6371, 0.0488, 0.681], ["O", 0.3344, 0.8167, 0.6311], ["O", 0.0716, 0.1864, 0.2918], ["O", 0.748, 0.733, 0.4157], ["O", 0.8239, 0.6892, 0.6211], ["O", 0.2033, 0.2202, 0.5312], ["O", 0.6953, 0.0161, 0.3988], ["Nb", 0.8129, 0.879, 0.3627], ["O", 0.4389, 0.3264, 0.1726], ["Nb", 0.9008, 0.8247, 0.6603], ["O", 0.8089, 0.8116, 0.9917], ["O", 0.8641, 0.8887, 0.5206], ["O", 0.9874, 0.2357, 0.657], ["O", 0.541, 0.866, 0.5904], ["O", 0.9988, 0.5369, 0.9685], ["O", 0.0982, 0.9717, 0.2722], ["O", 0.4668, 0.6621, 0.4238], ["O", 0.0099, 0.3319, 0.1071], ["O", 0.2496, 0.5782, 0.3767], ["O", 0.5815, 0.735, 0.952], ["Nb", 0.4174, 0.534, 0.3514], ["Nb", 0.7972, 0.0656, 0.6894], ["Nb", 0.742, 0.2341, 0.9645], ["O", 0.8187, 0.1683, 0.8008], ["O", 0.2195, 0.4397, 0.0719], ["O", 0.539, 0.3673, 0.6678], ["O", 0.6354, 0.2197, 0.2938], ["O", 0.6248, 0.9457, 0.0035], ["O", 0.8698, 0.5421, 0.4727], ["O", 0.8146, 0.1342, 0.5475], ["Nb", 0.0177, 0.5309, 0.4174], ["Nb", 0.3061, 0.1015, 0.7644], ["O", 0.3907, 0.2348, 0.7778], ["O", 0.0666, 0.6796, 0.4218], ["Nb", 0.0845, 0.1053, 0.6236], ["O", 0.7878, 0.3773, 0.6802], ["Si", 0.5366, 0.865, 0.9411], ["O", 0.5764, 0.4913, 0.096], ["O", 0.585, 0.481, 0.8497], ["O", 0.974, 0.4934, 0.2735], ["O", 0.0675, 0.0572, 0.4762], ["O", 0.191, 0.9048, 0.0606]]}, "run_times": ["r²SCAN and HSE06 on the channel's crystal in our DFT code (8 atoms): 26 s on 16 vCPUs (Intel Xeon).", "melt and quench of the insulator on the channel with PET-MAD, 10 runs (223 atoms): 582 to 1,445 s each on 16 vCPUs (AMD EPYC, Intel Xeon).", "r²SCAN relaxation of the stack in our DFT code, 10 runs (223 atoms): 152 to 342 s each on 16 vCPUs (AMD EPYC, Intel Xeon).", "melt, quench and vibrations of the glass with PET-MAD, on its energy's gradient, 6 runs (102 atoms): 3,851 to 4,042 s each on 4 vCPUs (AMD EPYC).", "r²SCAN relaxation of the glass in our DFT code, 6 runs (102 atoms): 176 to 1,251 s each on 16 vCPUs (AMD EPYC, Intel Xeon).", "levels of the glass in our DFT code, once with HSE06 and twice with dielectric-dependent PBE0, 6 runs (102 atoms): 224 to 452 s each on 16 vCPUs (AMD EPYC, Intel Xeon)."]}